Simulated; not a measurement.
{"material": "amorphous Hf₇₅Ti₁₆Sr₉ oxide", "nominal_atomic_percent": {"Hf": 25.77, "O": 65.64, "Sr": 3.09, "Ti": 5.5}, "how_its_cells_were_made": "The learned potential PET-MAD-S 1.6 cooled 6 melts of about 101 atoms (starting temperature 4100 to 4400 K) at 91 to 96 K/ps, with its pressure corrected to DFT's, to 45% of their starting temperature, and then to 300 K in a few ps. VASP, in r²SCAN+rVV10 without spin, then relaxed each glass's atoms and volume at 0 K. Springs kept the hot anions from pairing. So fast a quench leaves more disorder than a real glass has, and the composition may really crystallise or unmix.", "cells": 6, "density": {"method": "The volume that VASP's r²SCAN+rVV10 gave after the learned potential's quench.", "known_error": "It was 4% from the measured density (root mean square) in 45 oxide glasses and dense films.", "g_per_cm3": 8.17}, "thermal_conductivity": {"method": "Calculated by the harmonic theory of Allen and Feldman, in r²SCAN+rVV10 without spin, by our plane-wave PAW DFT code. That relaxed each cell's atoms again at its volume, to 0.003 eV/Å, and found its force constants by perturbation theory, at 500 eV and Γ. They were interpolated to 4×4×4 wavevectors, with the long-ranged forces of the Born charges. A mode's diffusivity sums its couplings to the others by the heat flux, and we gave that sum's delta function a Gaussian's standard deviation of 1.1 meV, which is four spacings of the lower half of the modes. The modes have Bose–Einstein statistics, and the structure is frozen at every temperature. Anharmonicity, the long free paths of sound waves, any electrons' heat and a film's interfaces are left out.", "known_error": "It usually reads low, and it failed its check on films. For about 55 bulk oxide glasses at room temperature, it gave a median 0.8 of the measured value, and 0.65 to 1.1 for eight in ten. About a quarter of those were measured as diffusivities, which we multiplied by our own heat capacities. For 19 oxide and nitride films the median was 0.8 too, but that range was 0.5 to 1.6, and it predicted the changes between one laboratory's films no better than assuming none. In–Zn and In–Ga–Zn oxides read 0.45 to 0.75, and no oxide of Hf or Zr could be checked. Other temperatures are nearly unchecked, and the cold values can be much lower still, as Si₃N₄'s was at 100 K.", "numerical_tests": "In tests on three to fourteen oxide cells each, other k-points, a higher cutoff or HSE06 moved the value at 300 K by under 2%. Twice the atoms moved Al₂O₃'s by 2%, and SiO₂'s by −1 ± 8%. VASP's force constants, with our own sum, agreed within 3% in two cells.", "at_300_k_w_per_m_k": 0.81, "its_standard_error_over_the_cells": 0.02, "by_cell_at_300_k_w_per_m_k": {"1": 0.793, "2": 0.809, "3": 0.849, "4": 0.821, "5": 0.842, "6": 0.744}, "thermal_diffusivity_at_300_k_mm2_per_s": 0.324, "by_temperature_w_per_m_k": {"100 K": 0.395, "150 K": 0.547, "200 K": 0.663, "250 K": 0.748, "300 K": 0.81, "400 K": 0.887, "500 K": 0.929, "600 K": 0.955}}, "minimum_thermal_conductivity": {"method": "Cahill and Pohl's formula, for comparison, with the speeds of sound from Voigt's averages of VASP's r²SCAN+rVV10 elastic constants. For those a learned potential proposed how the ions follow a strain.", "known_error": "For about 75 oxides and nitrides, the value at 300 K was a median 1.0 times the measured one, and 0.7 to 1.6 for eight in ten. Such cells' Young's moduli average about a fifth under the measured ones, so the speeds are probably a tenth low.", "longitudinal_and_transverse_speeds_km_per_s": [4.74, 2.47], "at_300_k_w_per_m_k": 0.9, "at_high_temperature_w_per_m_k": 1.0}, "thermodynamics": {"method": "Our harmonic sums over the same r²SCAN+rVV10 modes of our DFT code, at constant volume.", "known_error": "They weren't checked against measurements. They leave out anharmonicity, expansion, the glass transition and the configurational entropy.", "heat_capacity_j_per_g_k": {"100 K": 0.13, "150 K": 0.192, "200 K": 0.242, "250 K": 0.278, "300 K": 0.306, "400 K": 0.34, "500 K": 0.36, "600 K": 0.372}, "vibrational_entropy_at_300_k_j_per_k_and_mole_of_atoms": 20.4, "zero_point_energy_mev_per_atom": 67.5}, "vibrations": {"method": "Our sums over the same harmonic r²SCAN+rVV10 modes and Allen–Feldman diffusivities of our DFT code, with the cells pooled. A participation ratio is 1 where all atoms share a mode's energy equally.", "known_error": "They weren't checked against measurements. In four cells of various glasses, VASP's wavenumbers agreed within about 5 cm⁻¹ (root mean square). So small a cell describes the lowest band poorly, and overstates a localised mode's participation ratio.", "columns": ["per cent of the modes", "their mean diffusivity in mm²/s", "per cent of the conductivity at 300 K", "their mean participation ratio at Γ", "per cent of the infrared intensity at Γ, by the Born charges of every cell"], "by_wavenumber_per_cm": {"0 to 50": [1.8, 0.794, 5.8, 0.18, 0.1], "50 to 100": [8.5, 0.442, 15.1, 0.23, 0.8], "100 to 150": [10.2, 0.361, 14.5, 0.25, 1.6], "150 to 200": [9.2, 0.316, 11.1, 0.33, 3.4], "200 to 250": [8.0, 0.261, 7.7, 0.37, 6.7], "250 to 300": [7.0, 0.274, 6.7, 0.35, 9.3], "300 to 350": [6.8, 0.291, 6.6, 0.35, 11.5], "350 to 400": [6.7, 0.316, 6.7, 0.36, 14.6], "400 to 450": [6.9, 0.296, 5.9, 0.34, 11.1], "450 to 500": [6.8, 0.291, 5.4, 0.32, 10.8], "500 to 550": [6.6, 0.273, 4.4, 0.3, 9.5], "550 to 600": [5.4, 0.275, 3.3, 0.27, 6.4], "600 to 650": [4.3, 0.286, 2.5, 0.27, 5.0], "650 to 700": [3.2, 0.293, 1.7, 0.26, 2.5], "700 to 750": [3.4, 0.263, 1.4, 0.23, 2.2], "750 to 800": [2.9, 0.197, 0.8, 0.18, 2.0], "800 to 850": [1.6, 0.126, 0.3, 0.1, 1.4], "850 to 900": [0.7, 0.054, 0.0, 0.05, 0.7], "900 to 950": [0.2, 0.06, 0.0, 0.02, 0.4]}}, "dielectric_response": {"method": "Perturbation theory in r²SCAN+rVV10 by our DFT code, on a shifted 2×2×2 mesh, with the ions' part from the harmonic modes at Γ. One soft mode can dominate that part in a cell, so these are medians over every cell.", "known_error": "These weren't themselves checked against measurements. In 356 oxide cells both constants were a median 2% above those of a method in VASP, whose static constant erred by about 25% against measured oxides. That one was 1.6 to 1.8 times too high for five of nine films with much La or Zr, and only 0.4 to 0.6 of the four highest measured constants, those of Nb₂O₅, SrTa₂O₆, LaLuO₃ and a bismuth borate.", "electronic_dielectric_constant": 4.36, "static_dielectric_constant": 19.2, "mean_born_charges_e": {"Hf": 4.99, "O": -2.47, "Sr": 2.71, "Ti": 4.54}}, "run_times": ["r²SCAN+rVV10 relaxation, perturbation theory with a field and Allen–Feldman sums in our DFT code, 6 runs (99 to 102 atoms): 794 to 960 s each on 16 vCPUs (AMD EPYC)."]}